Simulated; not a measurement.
{"material": "amorphous Ga₂₆Te₃₈Se₃₆", "family": "infrared chalcogenide glasses", "design": {"base": "Te", "second": "Ga", "second_percent": 26, "third": "Se", "third_percent": 36, "fourth": null, "fourth_percent": 0}, "nominal_atomic_percent": {"Ga": 26.0, "Se": 36.0, "Te": 38.0}, "method": "One cell of this glass, which learned potentials quenched from the melt and DFT then relaxed. One cell's values scatter about the glass's. The melts were cooled under a load, which was chosen to bring six trial glasses near their measured densities. So fast a quench leaves more disorder than a real glass has, and the composition may really crystallise or unmix. VASP then calculated the cells in r²SCAN+rVV10 at one k-point, without spin. A cell counts as relaxed if no force is over 0.15 eV/Å. A learned potential proposes how the ions follow a strain or a field, and directions in which it slides are pinned. That can leave one cell's modulus a fifth too high. The moduli are Voigt's averages, an upper bound. Neighbours are counted within 0.4 Å of the sum of their covalent radii but not across four-membered rings, and their means are over the atoms. The mean bond length averages each kind of bond's median. The formation energy is from the elements' crystals and molecules, whose runs had their own cutoff and k-meshes, with no correction. The electrons' responses are plain r²SCAN's. The spectrum is of independent electrons on a finer mesh, with the empty bands raised by HSE06's shift. Tauc's line is fitted where α is 100,000 to 400,000 per cm. The index is at 1550 nm, from that spectrum alone. The index leaves out the defects' absorption, below the Tauc gap or under 0.25 eV in r²SCAN. A nearly gapless cell's index can be a fifth from the others'.", "check_against_measurements": {"summary": "Against measurements on chalcogenide films and glasses, this method's mean error, and its root-mean-square error in a change, were: density 3% low and 4% (32 cases, and 1 with no value); Young's modulus 14% low and 20% (32 cases); index 7% high and 11% (18 cases); dielectric constant κ 4% high and 24% (8 cases, and 2 with no value); Tauc gap 22% low and 29% (27 cases). Over amorphous materials of all sorts, they were 1% high and 2% for 50 bond lengths, and 1% high and 13% for 53 coordination numbers. Between like materials the Tauc gap did no better than predicting no change. There were too few cases to judge dielectric constant κ. No formation energy or thermal conductivity was compared.", "properties": {"density": {"bar": "met", "least_change_taken_as_resolved": "10%"}, "Young's modulus": {"bar": "missed, with an error in a change of 20%, against a bar of 13% and 44% for predicting no change", "least_change_taken_as_resolved": "22%"}, "refractive index": {"bar": "missed, with an error in a change of 11%, against a bar of 3.5% and 22% for predicting no change", "least_change_taken_as_resolved": "13%"}, "mean bond length": {"bar": "missed, with an error in a change of 2.7% among films, against a bar of 2% and 22% for predicting no change", "least_change_taken_as_resolved": "4%"}, "mean coordination number": {"bar": "missed, with an error in a change of 13% (15% among films), against a bar of 10% and 69% for predicting no change", "least_change_taken_as_resolved": "17%"}}, "failed": {"Tauc gap, between like materials": "an error in a change of 29%, against a bar of 9% and 24% for predicting no change"}}, "atoms_in_the_cell": {"Ga": 26, "Se": 36, "Te": 38}, "density_g_per_cm3": 5.103, "youngs_modulus_gpa": 25.11, "mean_coordination": 2.88, "mean_bond_length_angstrom": 2.577, "formation_energy_ev_per_atom": -0.301, "bulk_modulus_gpa": 18.922, "shear_modulus_gpa": 9.817, "failures": [], "structure_from_the_learned_potential": {"cubic_cell_side_angstrom": 14.472, "positions_angstrom": {"Ga": [[12.485, 0.002, 6.272], [7.9, 7.044, 11.728], [5.285, 13.598, 10.832], [14.454, 8.947, 3.68], [4.2, 2.193, 1.459], [4.2, 10.535, 1.192], [0.266, 11.613, 6.626], [8.256, 8.014, 5.252], [6.088, 13.467, 0.707], [13.848, 11.695, 11.913], [6.006, 8.101, 8.379], [9.869, 2.941, 6.466], [6.639, 7.452, 1.096], [4.39, 8.16, 12.592], [1.978, 12.141, 9.313], [0.356, 2.039, 4.015], [12.986, 7.924, 12.235], [12.311, 10.32, 0.758], [12.412, 10.884, 4.703], [11.305, 5.667, 6.358], [8.6, 5.466, 8.052], [6.349, 11.023, 6.534], [1.247, 9.148, 14.315], [7.355, 10.3, 13.73], [10.5, 9.677, 11.515], [5.405, 9.154, 4.431]], "Se": [[9.709, 13.244, 2.792], [6.905, 6.166, 9.62], [2.624, 7.235, 13.913], [9.726, 7.435, 7.09], [8.073, 9.469, 11.516], [10.161, 0.599, 6.264], [0.884, 10.183, 8.401], [13.332, 12.372, 14.348], [4.34, 11.793, 9.656], [12.438, 8.475, 4.836], [9.431, 7.071, 3.395], [10.706, 4.268, 8.432], [11.207, 8.82, 13.697], [0.285, 11.329, 4.132], [2.067, 8.12, 4.3], [4.624, 8.335, 2.246], [13.844, 8.477, 1.345], [4.127, 10.594, 5.79], [7.617, 10.262, 4.538], [6.08, 6.526, 13.302], [10.838, 4.103, 4.647], [7.551, 3.603, 6.933], [13.433, 0.153, 4.119], [1.418, 2.867, 6.042], [5.172, 12.241, 2.486], [8.277, 9.106, 1.01], [7.413, 9.97, 8.359], [4.975, 10.432, 13.317], [0.368, 9.472, 12.022], [0.993, 13.252, 11.23], [13.596, 6.092, 6.836], [13.697, 5.845, 13.18], [8.022, 12.56, 14.123], [12.247, 12.032, 6.781], [6.012, 7.206, 5.935], [1.945, 11.148, 0.838]], "Te": [[13.874, 0.468, 8.451], [12.543, 1.96, 12.17], [2.583, 6.656, 7.246], [1.741, 5.627, 4.821], [11.482, 11.955, 10.825], [5.211, 1.541, 9.727], [11.538, 7.73, 10.099], [13.852, 4.084, 2.692], [8.358, 1.203, 12.503], [8.835, 13.4, 8.523], [10.025, 5.611, 11.989], [11.212, 13.896, 13.639], [4.347, 2.162, 13.266], [6.931, 0.291, 4.467], [8.734, 3.847, 13.86], [13.836, 3.541, 7.483], [4.155, 13.869, 13.273], [4.504, 1.454, 5.243], [5.376, 4.026, 4.636], [6.72, 1.377, 1.678], [10.882, 0.94, 1.559], [0.678, 0.752, 0.45], [1.781, 2.962, 11.777], [10.645, 10.893, 2.797], [3.626, 4.404, 8.423], [11.211, 3.687, 0.691], [0.739, 3.462, 0.281], [7.551, 5.543, 2.611], [6.467, 13.58, 7.15], [2.386, 0.661, 2.699], [1.772, 13.721, 7.116], [7.865, 12.965, 11.142], [11.368, 1.134, 9.879], [3.005, 5.439, 10.908], [3.926, 4.622, 2.28], [3.836, 8.344, 9.994], [13.738, 4.411, 11.058], [7.808, 2.397, 10.03]]}}, "structure_relaxed_by_dft": {"cubic_cell_side_angstrom": 14.57, "positions_angstrom": {"Ga": [[12.693, 14.379, 6.451], [7.998, 7.12, 11.81], [5.261, 13.781, 10.975], [0.036, 9.048, 3.605], [4.114, 2.259, 1.568], [4.288, 10.624, 1.112], [0.399, 11.614, 6.661], [8.313, 7.98, 5.214], [6.038, 13.669, 0.591], [13.867, 11.826, 12.02], [6.14, 8.195, 8.408], [9.782, 2.867, 6.672], [6.666, 7.567, 1.111], [4.459, 8.214, 12.59], [2.031, 12.2, 9.428], [0.345, 1.953, 4.142], [13.102, 8.051, 12.318], [12.48, 10.477, 0.642], [12.663, 11.054, 4.645], [11.278, 5.486, 6.164], [8.719, 5.487, 8.169], [6.477, 11.093, 6.524], [1.336, 9.331, 14.315], [7.358, 10.269, 13.722], [10.586, 9.769, 11.6], [5.451, 9.217, 4.429]], "Se": [[9.567, 13.174, 2.408], [7.023, 6.261, 9.682], [2.71, 7.395, 13.982], [9.851, 7.334, 7.006], [8.161, 9.534, 11.531], [10.262, 0.471, 6.357], [1.053, 10.215, 8.425], [13.277, 12.543, 14.312], [4.397, 11.975, 9.745], [12.527, 8.636, 4.702], [9.459, 7.037, 3.334], [10.862, 4.258, 8.418], [11.306, 8.919, 13.784], [0.454, 11.426, 4.152], [1.982, 8.074, 4.504], [4.602, 8.448, 2.241], [14.041, 8.652, 1.255], [4.23, 10.675, 5.834], [7.709, 10.259, 4.524], [6.169, 6.624, 13.379], [10.578, 3.804, 4.652], [7.54, 3.548, 7.254], [13.311, 0.203, 4.223], [1.412, 2.783, 6.163], [5.482, 12.238, 2.352], [8.31, 9.234, 0.986], [7.573, 10.054, 8.342], [5.002, 10.504, 13.305], [0.354, 9.61, 12.053], [1.004, 13.309, 11.317], [13.612, 5.967, 6.682], [13.892, 5.972, 13.173], [7.989, 12.637, 13.898], [12.444, 11.968, 6.844], [6.068, 7.252, 5.975], [2.062, 11.327, 0.749]], "Te": [[13.985, 0.424, 8.648], [12.591, 2.214, 12.32], [2.522, 6.675, 7.564], [1.365, 5.685, 5.163], [11.61, 11.929, 10.696], [5.288, 1.684, 9.991], [11.56, 7.716, 10.222], [13.817, 4.039, 2.909], [8.437, 1.437, 12.779], [9.276, 13.389, 8.117], [10.186, 5.788, 12.097], [10.959, 14.409, 13.483], [4.338, 2.301, 13.441], [6.953, 0.268, 4.458], [8.985, 3.939, 14.203], [13.876, 3.265, 7.559], [4.055, 14.078, 13.404], [4.537, 1.345, 5.332], [5.099, 4.03, 5.01], [6.663, 1.428, 1.716], [10.905, 0.681, 1.569], [0.51, 0.75, 0.582], [1.787, 3.043, 12.004], [10.865, 10.941, 2.757], [3.652, 4.375, 8.566], [11.603, 3.668, 0.474], [0.539, 3.512, 0.435], [7.441, 5.628, 2.641], [6.669, 13.645, 7.212], [2.314, 0.607, 2.723], [1.735, 13.829, 7.227], [7.841, 13.197, 11.37], [11.397, 1.148, 10.102], [3.104, 5.371, 11.118], [3.865, 4.654, 2.544], [3.945, 8.411, 9.97], [13.912, 4.559, 11.044], [7.954, 2.452, 10.132]]}}, "run_times": ["melt and quench on a learned NEP in LAMMPS, and an anneal on PET-MAD-S 1.6, 6 runs (100 atoms): 704 to 788 s each on 4 vCPUs (Intel Xeon).", "r²SCAN+rVV10 relaxation in VASP, 6 runs (100 atoms): 696 to 1,916 s each on 16 vCPUs (AMD EPYC).", "a step, with no result, 4 runs: 117 to 177 s each on 16 vCPUs (AMD EPYC).", "r²SCAN+rVV10 elastic constants in VASP, 6 runs (100 atoms): 931 to 1,435 s each on 16 vCPUs (AMD EPYC, Intel Xeon).", "HSE06 levels in VASP, 4 runs (100 atoms): 170 to 268 s each on 16 vCPUs (AMD EPYC).", "r²SCAN optical spectrum in VASP, 4 runs (100 atoms): 642 to 1,372 s each on 16 vCPUs (AMD EPYC, Intel Xeon)."]}